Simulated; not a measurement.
{"material": "amorphous Al₀.₆Nb₀.₄O₁.₉ on GaAs", "family": "amorphous insulators on silicon, germanium and other cubic channels", "design": {"channel": "GaAs", "host": "Al", "guest": "Nb", "share": 0.4, "nitrogen": 0}, "what": "one cell of amorphous Al₀.₆Nb₀.₄O₁.₉", "formula": "Al23Nb15O72", "method": "Quenched from the melt with the learned potential PET-MAD, which also gave the vibrations, and relaxed with its cell in r²SCAN (our DFT code). The gap with vibrations is from one snapshot, so its difference from the gap at rest is noisy. A gap is at Γ. It passes over one filled level for every 20 anions, and up to as many empty ones that are spread over fewer than ten atoms. Our DFT code is version 0.2.0, and VASP is version 6.6.1, in our patched build r10. PET-MAD gives forces in two ways, as the gradient of its energy and by a quicker direct prediction, which needn't agree with it. This cell was quenched with the gradient, and the glasses in the method's own check against measurements with the direct forces. The optical permittivity is from r²SCAN in VASP.", "check_against_measurements": {"summary": "This method failed its check, against internal photoemission from one group on 12 channels and photoemission from seven groups on silicon. Between channels, a change in the insulator's conduction edge over the channel's valence edge was 0.68 eV off (root mean square), where 0.5 was allowed and predicting no change gives 0.70. A change of insulator was 0.69 eV off for electrons, against 0.64, and 0.87 for holes, against 0.92. Without silica, both were about twice as far off as predicting no change. Against internal photoemission, the conduction edges of insulators other than silica lay 0.5 eV too low on silicon, on average, and 0.5 eV too high on germanium. Barriers for holes were 0.7 eV too high on average, and Al₂O₃'s and HfO₂'s on silicon 0.9 to 2.3 eV too high. Nine of the alloy channels weren't compared, SiGe among them. The channel's gap, which the barrier for electrons subtracts, is unchecked, as are the density, the permittivity and the bonds.", "properties": {}}, "caveats": ["By our own rule, a cell is partly crystallised if its cations' strongest Bragg peak is over half a perfect crystal's. Glassy ones have 0.15 to 0.4 of it, and some lie between.", "The hybrid's gaps of these glasses can miss those of real films by about 2 eV either way. Silica's is 9.9 eV against a measured 8.9 (Afanas'ev and Stesmans, 2000)."], "quench_ps": 14.4, "partly_crystallised": false, "density_g_cm3": 3.616, "optical_permittivity_zz": 3.42, "gap_ev": {"r2scan": 3.794, "hse06": 4.872, "dielectric_dependent_pbe0": 6.036, "dielectric_dependent_pbe0_with_vibrations": 5.929}, "cations": {"Al": {"anions_around": 4.391, "median_bond_angstrom": 1.785}, "Nb": {"anions_around": 5.8, "median_bond_angstrom": 2.009}}, "largest_force_left_ev_angstrom": 0.04, "structure_from_learned_potential": {"lattice_angstrom": [[11.359, 0.0, 0.0], [0.0, 11.359, 0.0], [0.0, 0.0, 11.359]], "sites_fractional": [["Nb", 0.907, 0.6487, 0.6765], ["O", 0.7024, 0.5461, 0.1812], ["O", 0.7056, 0.1633, 0.7476], ["Nb", 0.5233, 0.6239, 0.4549], ["Al", 0.0638, 0.0407, 0.6329], ["Nb", 0.2455, 0.8309, 0.6103], ["O", 0.1395, 0.7794, 0.0166], ["Al", 0.5421, 0.3243, 0.8645], ["Al", 0.4469, 0.5679, 0.9212], ["O", 0.7779, 0.3526, 0.3541], ["Al", 0.0205, 0.606, 0.4073], ["O", 0.1354, 0.6918, 0.3487], ["O", 0.8973, 0.5805, 0.3087], ["Al", 0.6081, 0.7371, 0.9817], ["Al", 0.5316, 0.5534, 0.2005], ["Al", 0.819, 0.461, 0.2537], ["O", 0.6138, 0.3536, 0.0277], ["O", 0.2567, 0.0032, 0.0011], ["Al", 0.3806, 0.78, 0.8717], ["O", 0.9515, 0.4974, 0.6884], ["O", 0.7359, 0.633, 0.9591], ["O", 0.1248, 0.1449, 0.5326], ["O", 0.1275, 0.3313, 0.6835], ["Nb", 0.9315, 0.9998, 0.2654], ["O", 0.9365, 0.2486, 0.7542], ["O", 0.8591, 0.408, 0.1158], ["Al", 0.0853, 0.2412, 0.8069], ["O", 0.4349, 0.4285, 0.1809], ["O", 0.6701, 0.7071, 0.3807], ["O", 0.3881, 0.0607, 0.8253], ["O", 0.448, 0.0992, 0.1381], ["O", 0.9335, 0.1607, 0.3006], ["O", 0.5386, 0.7321, 0.5762], ["O", 0.6249, 0.0246, 0.9904], ["Nb", 0.7833, 0.9429, 0.9961], ["Nb", 0.7363, 0.4787, 0.9892], ["O", 0.8635, 0.0454, 0.904], ["O", 0.9781, 0.7315, 0.7984], ["O", 0.0318, 0.5947, 0.0078], ["O", 0.5117, 0.6878, 0.8366], ["Al", 0.2415, 0.5507, 0.5337], ["O", 0.1119, 0.492, 0.4722], ["O", 0.2158, 0.6692, 0.6231], ["O", 0.5365, 0.5023, 0.5902], ["Nb", 0.6272, 0.8117, 0.7089], ["Nb", 0.4265, 0.0906, 0.6538], ["O", 0.0724, 0.9684, 0.1881], ["O", 0.5157, 0.9161, 0.7241], ["O", 0.5744, 0.4893, 0.3526], ["O", 0.8801, 0.8171, 0.263], ["Al", 0.9055, 0.3551, 0.6453], ["O", 0.7706, 0.1567, 0.5058], ["O", 0.0382, 0.2823, 0.9535], ["Al", 0.4453, 0.3526, 0.5894], ["O", 0.873, 0.4446, 0.9086], ["O", 0.7339, 0.8897, 0.6145], ["Nb", 0.4894, 0.2707, 0.1232], ["O", 0.3062, 0.4219, 0.5801], ["O", 0.9118, 0.0379, 0.6579], ["O", 0.4659, 0.6744, 0.2799], ["O", 0.8958, 0.826, 0.0114], ["O", 0.2348, 0.234, 0.8667], ["O", 0.3041, 0.2849, 0.1007], ["Al", 0.0024, 0.7382, 0.9513], ["O", 0.7376, 0.6314, 0.686], ["O", 0.4792, 0.2095, 0.9546], ["O", 0.5138, 0.2839, 0.7156], ["O", 0.5855, 0.253, 0.2502], ["O", 0.357, 0.5946, 0.4403], ["Al", 0.8464, 0.1243, 0.7728], ["Al", 0.6572, 0.221, 0.6117], ["Al", 0.8703, 0.2393, 0.4163], ["Nb", 0.4654, 0.0303, 0.9904], ["O", 0.4642, 0.856, 0.9801], ["O", 0.2849, 0.8387, 0.1945], ["Al", 0.2396, 0.0769, 0.8685], ["Nb", 0.2931, 0.7275, 0.3107], ["O", 0.3285, 0.9838, 0.5883], ["Al", 0.289, 0.3438, 0.9531], ["O", 0.8115, 0.0096, 0.1479], ["Al", 0.1841, 0.9066, 0.0987], ["O", 0.6901, 0.835, 0.8767], ["O", 0.5285, 0.605, 0.0475], ["O", 0.3414, 0.2187, 0.5787], ["Al", 0.621, 0.3424, 0.37], ["O", 0.9512, 0.6826, 0.5259], ["O", 0.1002, 0.8959, 0.5981], ["Al", 0.8108, 0.007, 0.5435], ["O", 0.312, 0.8155, 0.4469], ["O", 0.6783, 0.7888, 0.1209], ["O", 0.7501, 0.3711, 0.6287], ["O", 0.4132, 0.42, 0.8976], ["O", 0.2458, 0.341, 0.3517], ["O", 0.3147, 0.6505, 0.935], ["O", 0.5635, 0.0874, 0.5775], ["Nb", 0.0081, 0.4209, 0.0238], ["O", 0.8973, 0.9664, 0.4243], ["O", 0.1153, 0.0825, 0.7752], ["O", 0.9699, 0.3126, 0.5091], ["Al", 0.1947, 0.6214, 0.0325], ["Nb", 0.2422, 0.4085, 0.2079], ["Al", 0.6639, 0.4895, 0.6833], ["O", 0.6364, 0.4519, 0.8345], ["O", 0.2491, 0.5818, 0.1808], ["O", 0.1927, 0.4574, 0.9959], ["Nb", 0.1685, 0.3023, 0.5319], ["O", 0.0777, 0.397, 0.1835], ["O", 0.563, 0.2957, 0.4993], ["O", 0.2852, 0.8425, 0.7723], ["Nb", 0.7617, 0.7163, 0.2471]]}, "structure_after_r2scan": {"lattice_angstrom": [[11.282, 0.015, -0.008], [0.015, 11.512, 0.193], [-0.008, 0.193, 11.197]], "sites_fractional": [["Nb", 0.9082, 0.6476, 0.6737], ["O", 0.7016, 0.544, 0.1798], ["O", 0.7061, 0.1594, 0.753], ["Nb", 0.5234, 0.6223, 0.4543], ["Al", 0.065, 0.0418, 0.6327], ["Nb", 0.2441, 0.8309, 0.6051], ["O", 0.1396, 0.7787, 0.0148], ["Al", 0.5433, 0.3268, 0.87], ["Al", 0.4495, 0.5661, 0.9157], ["O", 0.7779, 0.3549, 0.3556], ["Al", 0.0217, 0.6092, 0.404], ["O", 0.1339, 0.6948, 0.3397], ["O", 0.8987, 0.5833, 0.3035], ["Al", 0.6084, 0.7358, 0.9801], ["Al", 0.5309, 0.55, 0.2001], ["Al", 0.8205, 0.4638, 0.2545], ["O", 0.6136, 0.3507, 0.0286], ["O", 0.2568, 0.0032, 0.0031], ["Al", 0.3819, 0.781, 0.8701], ["O", 0.9526, 0.4974, 0.6858], ["O", 0.7385, 0.6337, 0.9586], ["O", 0.1243, 0.1488, 0.5326], ["O", 0.1253, 0.3342, 0.6842], ["Nb", 0.9297, 0.0039, 0.2652], ["O", 0.9352, 0.2472, 0.7555], ["O", 0.8599, 0.4097, 0.1177], ["Al", 0.085, 0.241, 0.8078], ["O", 0.4352, 0.425, 0.1801], ["O", 0.672, 0.6995, 0.3796], ["O", 0.3897, 0.0602, 0.8252], ["O", 0.4488, 0.0954, 0.1433], ["O", 0.9315, 0.1635, 0.2955], ["O", 0.538, 0.7304, 0.5741], ["O", 0.6242, 0.0196, 0.9904], ["Nb", 0.7828, 0.9361, 0.9982], ["Nb", 0.7351, 0.4811, 0.9926], ["O", 0.8687, 0.0372, 0.9063], ["O", 0.9748, 0.7311, 0.7965], ["O", 0.0335, 0.5944, 0.0058], ["O", 0.5135, 0.6908, 0.8335], ["Al", 0.2403, 0.5513, 0.5391], ["O", 0.1121, 0.4962, 0.4721], ["O", 0.2123, 0.6704, 0.6231], ["O", 0.5365, 0.5024, 0.5905], ["Nb", 0.6251, 0.8101, 0.7053], ["Nb", 0.4244, 0.0841, 0.6499], ["O", 0.0697, 0.9664, 0.1867], ["O", 0.5112, 0.9122, 0.7189], ["O", 0.5718, 0.4878, 0.3534], ["O", 0.8744, 0.822, 0.2727], ["Al", 0.908, 0.3568, 0.6445], ["O", 0.771, 0.1609, 0.508], ["O", 0.039, 0.2862, 0.9536], ["Al", 0.445, 0.3523, 0.5937], ["O", 0.8722, 0.4477, 0.9076], ["O", 0.733, 0.8911, 0.6121], ["Nb", 0.4877, 0.2657, 0.1268], ["O", 0.3061, 0.4219, 0.5845], ["O", 0.9123, 0.0387, 0.6607], ["O", 0.4662, 0.6711, 0.2757], ["O", 0.8943, 0.8175, 0.0195], ["O", 0.2357, 0.2337, 0.8688], ["O", 0.3024, 0.2837, 0.1049], ["Al", 0.001, 0.7378, 0.9505], ["O", 0.7385, 0.63, 0.6821], ["O", 0.4789, 0.2077, 0.9579], ["O", 0.5212, 0.2886, 0.7199], ["O", 0.5852, 0.251, 0.2559], ["O", 0.3555, 0.5951, 0.4422], ["Al", 0.8483, 0.1221, 0.7756], ["Al", 0.6561, 0.2242, 0.618], ["Al", 0.8719, 0.2398, 0.4141], ["Nb", 0.4647, 0.0278, 0.9946], ["O", 0.4637, 0.8543, 0.9796], ["O", 0.2893, 0.8392, 0.1897], ["Al", 0.2412, 0.0798, 0.8694], ["Nb", 0.2938, 0.7262, 0.3078], ["O", 0.3281, 0.9831, 0.5777], ["Al", 0.287, 0.3433, 0.9536], ["O", 0.8071, 0.0072, 0.1491], ["Al", 0.1807, 0.9036, 0.0978], ["O", 0.6907, 0.8352, 0.8741], ["O", 0.5299, 0.6012, 0.0442], ["O", 0.3413, 0.2196, 0.5858], ["Al", 0.6208, 0.3434, 0.3712], ["O", 0.9514, 0.6848, 0.5202], ["O", 0.0997, 0.9001, 0.5948], ["Al", 0.8097, 0.0115, 0.5459], ["O", 0.314, 0.8134, 0.443], ["O", 0.6771, 0.7888, 0.118], ["O", 0.751, 0.3727, 0.632], ["O", 0.4117, 0.4201, 0.8977], ["O", 0.2479, 0.3426, 0.3579], ["O", 0.3168, 0.6491, 0.9308], ["O", 0.5654, 0.0904, 0.5799], ["Nb", 0.0085, 0.4223, 0.0224], ["O", 0.8986, 0.9726, 0.4274], ["O", 0.1163, 0.0847, 0.7759], ["O", 0.9706, 0.3155, 0.5057], ["Al", 0.1958, 0.6208, 0.0291], ["Nb", 0.2432, 0.4093, 0.2085], ["Al", 0.6655, 0.4898, 0.6837], ["O", 0.6318, 0.4594, 0.8373], ["O", 0.2502, 0.5796, 0.1793], ["O", 0.1932, 0.4574, 0.9955], ["Nb", 0.1681, 0.3044, 0.5312], ["O", 0.0778, 0.3971, 0.186], ["O", 0.5611, 0.2976, 0.5025], ["O", 0.2847, 0.8422, 0.7681], ["Nb", 0.7659, 0.7163, 0.2462]]}, "run_times": ["r²SCAN and HSE06 on the channel's crystal in our DFT code (8 atoms): 46 s on 16 vCPUs (Intel Xeon).", "melt and quench of the insulator on the channel with PET-MAD, 10 runs (239 atoms): 715 to 1,659 s each on 16 vCPUs (AMD EPYC, Intel Xeon).", "r²SCAN relaxation of the stack in our DFT code, 10 runs (239 atoms): 242 to 901 s each on 16 vCPUs (Intel Xeon).", "melt, quench and vibrations of the glass with PET-MAD, on its energy's gradient, 6 runs (110 atoms): 4,054 to 4,277 s each on 4 vCPUs (AMD EPYC).", "r²SCAN relaxation of the glass in our DFT code, 6 runs (110 atoms): 140 to 361 s each on 16 vCPUs (AMD EPYC, Intel Xeon).", "levels of the glass in our DFT code, once with HSE06 and twice with dielectric-dependent PBE0, 6 runs (110 atoms): 184 to 586 s each on 16 vCPUs (AMD EPYC, Intel Xeon)."]}